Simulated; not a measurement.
{"formula": "RbHoSnTe3", "space_group": "P2_1/m", "property": "effective masses", "method": {"name": "r²SCAN+rVV10 without spin–orbit coupling or phonons, as the bare bands' conductivity masses, averaged over each edge's carriers at 300 K", "program": "Our DFT code and BoltzTraP2 26.3.1", "known_error": "We have no test with 4f electrons in the core, and in our tests against HSE06 with spin–orbit coupling, r²SCAN's mean masses were 8% off for the electrons of 12 semiconductors and 13% off for the holes of nine, which were mostly too light."}, "notes": ["A carrier's mass is the harmonic mean over directions.", "The distance to the next band is the least at one k-point, among the states within 0.1 eV of the edge.", "Spin–orbit coupling on its heavy atoms can change the masses markedly.", "Real 4f levels, which are left out, can lie within the gap, and then take the place of a band edge.", "Coordinates of k are in the reciprocal axes of the conventional cell.", "The remaining notes are on the crystal's structure and ground state.", "Ho is calculated as trivalent, with its 4f electrons held in the core, so their moment and levels are left out. Its PAW file is pslibrary's, regenerated with an added f projector that was set by agreement with VASP.", "Without spin–orbit coupling, a narrow gap in r²SCAN+rVV10 of a compound of Sb, Te, Hg or Tl can be too wide as well as too narrow.", "The ground state's values with spin–orbit coupling are our DFT code's without it, plus the changes that VASP finds in r²SCAN, since our DFT code can't add it with our PAW files that hold 4f electrons in the core."], "values": {"electron_mass_mₑ": 0.36, "electron_masses_by_direction_mₑ": {"along b": 0.14, "at 4° from a": 0.96, "at 4° from the normal to the ab plane": 5.8}, "electron_density_of_states_mass_mₑ": 1.0, "effective_density_of_conduction_states_at_300_K_per_cm3": 2.7e+19, "conduction_bottom_at": "near k = (0.07, 0, 0.2)", "distance_to_the_next_conduction_band_eV": 0.37, "hole_mass_mₑ": 1.1, "hole_masses_by_direction_mₑ": {"along b": 0.7, "along [101]": 0.87, "at 14° from [10−1]": 9.1}, "hole_density_of_states_mass_mₑ": 2.4, "effective_density_of_valence_states_at_300_K_per_cm3": 9.5e+19, "valence_top_at": "near k = (0.48, 0.08, −0.45)", "distance_to_the_next_valence_band_eV": 0.33}, "structure": {"cell": {"a": 9.381, "b": 4.386, "c": 11.666, "beta": 109.28}, "sites": [["Rb", "2e", 0.2208, 0.25, 0.2694], ["Ho", "2e", 0.632, 0.25, 0.1566], ["Sn", "2e", 0.129, 0.25, 0.5534], ["Te", "2e", 0.1212, 0.25, 0.7943], ["Te", "2e", 0.6051, 0.25, 0.8912], ["Te", "2e", 0.6511, 0.25, 0.4282]], "relaxed_in": "r²SCAN+rVV10", "starting_structure": "a calculated one from the Alexandria database"}, "ground_state": {"method": "r²SCAN+rVV10", "program": "our DFT code", "energy_above_hull_meV_per_atom": 22, "magnetic_order_without_4f_moments": "none"}, "run_times": {"this_property": ["Our DFT code, r²SCAN+rVV10 single point with band energies, 6 runs (12 atoms, 24 k-points): from 15 s (bands at 39 k-points) to 43 s (bands at 320 k-points) on 16 vCPUs (Intel Xeon), summing to 2.5 min.", "Our DFT code, r²SCAN+rVV10 single point with band energies (12 atoms, 24 k-points, bands at 2 k-points): 7 s on 4 vCPUs (AMD EPYC).", "BoltzTraP2, band interpolation and Boltzmann transport (12 atoms, 5 bands, 650 irreducible k-points): 17 s on 4 vCPUs (AMD EPYC).", "Together these used 42 vCPU-minutes."]}}